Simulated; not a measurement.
{"formula": "AmCm(PO4)2", "space_group": "I-4m2", "property": "refractive index and optical absorption", "method": {"name": "r²SCAN by independent particles, moved to HSE06's gap, without excitons, local fields, phonons or spin–orbit coupling", "program": "dft", "known_error": "We have no test on magnets, and in our tests on 54 other crystals with direct gaps over 1.2 eV, it missed the refractive index measured below the gap by 3% on average."}, "notes": ["Spin–orbit coupling, which is left out, splits a partly filled f shell, and may change the gap and this spectrum markedly.", "The onsets share the error of HSE06's gap. We have no test on such magnets, and in our tests on four magnetic dioxides of actinides HSE06 missed the measured gap by 0.3 eV on average.", "Coordinates of k are in the reciprocal axes of the conventional cell.", "The remaining notes are on the crystal's structure and ground state.", "Nearly all the compounds of Am and Cm from which the hull is built are copies of like elements' compounds, so a missing competing phase is likelier than usual.", "A partly filled 5f shell has several states in r²SCAN, and a calculation can end in one that is up to 0.1 eV per atom above the lowest, with another gap and another ranking of the magnetic orders. In our tests against measurement, r²SCAN bound trivalent americium too weakly, by about 0.8 eV for each Am atom, and tetravalent by 0.4. So it can make americium divalent where it really isn't.", "The ground state's moments on americium are the spins alone, without the orbital moments that spin–orbit coupling brings. In trivalent americium, the usual kind, the orbital moment cancels the spin, so americium may really have no moment.", "r²SCAN puts the filled 5f levels of americium too high and the empty ones too low, so the real gap may be much wider than r²SCAN's, as it was by 1.5 to 2 eV in our tests of three dioxides.", "The ground state's two gaps alone don't show whether spin–orbit coupling has inverted the bands.", "With spin–orbit coupling a gap in r²SCAN is usually too narrow, unless the bands are inverted, so it needn't be nearer the real one than the gap without.", "r²SCAN can choose the wrong magnetic order, or give one to a crystal that really has none."], "caution": "Some of these results are doubtful; see the notes after them.", "values": {"refractive_index_at_long_wavelengths": 1.75, "electronic_permittivity": 3.07, "refractive_index_at_589_nm": 1.77, "refractive_index_at_589_nm_by_polarisation": {"across c": 1.75, "along c": 1.82}, "birefringence_at_long_wavelengths": 0.066, "birefringence_at_589_nm": 0.069, "abbe_number": 59, "onset_of_direct_absorption_at_1_per_μm_eV": 3.49, "onset_above_band_gap_eV": 0.05, "onset_of_direct_absorption_at_10_per_μm_eV": 6.22, "direct_absorption_at_589_nm_per_μm": 0, "efficiency_of_an_ideal_solar_cell_0.5_μm_thick_by_direct_absorption_percent": 0.8}, "structure": {"cell": {"a": 7.094, "c": 6.212}, "sites": [["Am", "2a", 0, 0, 0], ["Cm", "2c", 0, 0.5, 0.25], ["P", "2b", 0, 0, 0.5], ["P", "2d", 0, 0.5, 0.75], ["O", "8i", 0.1713, 0, 0.6532], ["O", "8i", 0.3289, 0, 0.0966]], "relaxed_in": "r²SCAN", "starting_structure": "a guess, made by putting other elements into another crystal's structure, with its cell estimated from like compounds, by learned potentials and a fit to DFT's volumes"}, "ground_state": {"method": "r²SCAN", "program": "dft", "energy_above_hull_meV_per_atom": 20, "magnetic_order": "ferrimagnetic"}, "notes_on_the_results": {"notes": ["Every transition is moved up by 2.78 eV, which makes the least direct gap 3.44 eV, as in HSE06. That is also its band gap.", "The transition across r²SCAN's least direct gap, at the zone-boundary point k = (0.5, 0.5, 0.5), is forbidden or nearly so: its Kane energy 2|p|²/m is under 0.01 eV. No transition at that point up to 3.0 eV higher has a mean Kane energy of 1 eV.", "The polarisations' onsets lie close together: their spread, from where one reaches 1 per μm to where all do, is 0.07 eV.", "Up to 10 eV, the mean ε₂, smoothed by 0.1 eV, has peaks of 0.27 at 3.6 eV, 0.58 at 6.3 eV, 1.3 at 8.5 eV and 2.0 at 9.5 eV.", "The shift exceeds the gap that it corrects, so the strength of the absorption near the edge is uncertain. Where that absorption is strong, the index is uncertain too, even at long wavelengths. In a magnet one shift for all transitions is crude, and those within an ion's own shell, which colour many such crystals, are missing. Its magnetic order, with its orbitals, has less symmetry than the given structure, and so adds to any difference between polarisations. Domains, or warmth, would average that part out. With Am and Cm, spin–orbit coupling could lower the edge by anything from almost nothing to about 1.2 eV, and no value from this spectrum is corrected for that. If p, d or f levels of Am and Cm form a band edge, spin–orbit coupling mixes them, which can brighten a weak or forbidden transition, though not one that parity forbids. r²SCAN misplaces the f levels of Am and Cm, so the transitions from or to them are unreliable.", "The order of its spins splits polarisations that the given structure makes alike, so the spread of the onsets is unsure, and the birefringence may owe something to that order.", "The remaining notes are on the crystal's structure and ground state.", "A distortion to a lower symmetry shifts atoms by up to 0.03 Å, which is averaged out in the structure that is given."]}, "run_times": {"this_property": ["HSE06 single point with band energies, 2 runs (12 atoms, 45 k-points, bands at 6 k-points, spin-polarised): 3.2 to 17 min each on 16 vCPUs (Intel Xeon).", "PBEsol+U single point, 2 runs (12 atoms, 16 k-points, spin-polarised): 18 to 22 s each on 4 vCPUs (Intel Xeon).", "PBEsol+U search for the lowest filling of the orbitals (12 atoms, 16 k-points, spin-polarised, light settings): 3.2 min on 4 vCPUs (Intel Xeon).", "r²SCAN single point with independent-particle optics, 2 runs (12 atoms, 256 k-points, spin-polarised): 4.5 min (1 k-point for the optics, 40 empty bands) and 20 min (59 empty bands, k·p interpolation between the k-points) on 4 vCPUs (Intel Xeon).", "Together these used 7.2 vCPU-hours."]}}